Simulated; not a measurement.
{"formula": "Hg3CdCl8", "space_group": "R-3m", "property": "effective masses", "method": {"name": "r²SCAN+rVV10 without spin–orbit coupling or phonons, as the bare bands' conductivity masses, averaged over each edge's carriers at 300 K", "program": "The DFT code and BoltzTraP2 26.3.1", "known_error": "In our tests against HSE06 with spin–orbit coupling, r²SCAN's mean masses were 8% off for the electrons of 12 semiconductors and 13% off for the holes of nine, which were mostly too light."}, "notes": ["A carrier's mass is the harmonic mean over directions.", "The distance to the next band is the least at one k-point, among the states within 0.1 eV of the edge.", "Spin–orbit coupling on its heavy atoms can change the masses markedly.", "Spin–orbit coupling splits a degenerate valence top, and can make the holes' density-of-states mass lighter.", "The remaining notes are on the crystal's structure and ground state.", "The gap of a halide in r²SCAN+rVV10 is typically 25 to 35% too narrow, by our tests."], "values": {"electron_mass_mₑ": 0.4, "electron_masses_by_direction_mₑ": {"in the ab plane": 0.39, "along c": 0.41}, "electron_density_of_states_mass_mₑ": 0.39, "effective_density_of_conduction_states_at_300_K_per_cm3": 6e+18, "conduction_bottom_at": "Γ", "distance_to_the_next_conduction_band_eV": 0.55, "hole_mass_mₑ": 2.2, "hole_masses_by_direction_mₑ": {"in the ab plane": 2.7, "along c": 1.6}, "hole_density_of_states_mass_mₑ": 7.9, "effective_density_of_valence_states_at_300_K_per_cm3": 5.5e+20, "valence_top_at": "Γ", "distance_to_the_next_valence_band_eV": 0.0}, "structure": {"cell": {"a": 7.77, "c": 17.376}, "sites": [["Hg", "9d", 0.5, 0, 0.5], ["Cd", "3b", 0, 0, 0.5], ["Cl", "6c", 0, 0, 0.2506], ["Cl", "18h", 0.164, 0.836, 0.5836]], "relaxed_in": "r²SCAN+rVV10", "starting_structure": "a calculated one from the Alexandria database"}, "ground_state": {"method": "r²SCAN+rVV10", "program": "dft", "energy_above_hull_meV_per_atom": 21, "magnetic_order": "none"}, "notes_on_the_results": {"notes": ["Three bands meet at the valence top, to within 5 meV.", "The remaining notes are on the crystal's structure and ground state.", "The crystal's relaxation began in space group C2/m with 12 atoms in the primitive cell, and ended within 0.03 Å of the higher symmetry of space group R-3m."]}, "run_times": {"this_property": ["r²SCAN+rVV10 single point with band energies, 5 runs (12 atoms, 36 k-points): from 6 s (bands at 55 k-points) to 21 s (bands at 262 k-points) on 16 vCPUs (Intel Xeon), summing to 71 s.", "BoltzTraP2, band interpolation and Boltzmann transport (12 atoms, 9 bands, 577 irreducible k-points): 8 s on 4 vCPUs (Intel Xeon).", "Together these used 19 vCPU-minutes."]}}